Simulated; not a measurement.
{"formula": "Ba5Au3", "space_group": "P6_3/mcm", "property": "electric field gradients and quadrupole couplings", "method": {"name": "r²SCAN", "program": "dft", "known_error": "In our tests on 74 crystals, 83 quadrupole couplings of various elements lay typically 10% from the measured ones, and within 25% four times in five, though small ones can be far off."}, "notes": ["The gradients are for atoms at rest. Vzz is the tensor's principal value of largest size. A coupling is the size of eQVzz/h, for the isotope's tabulated quadrupole moment Q (Stone, IAEA, INDC(NDS)-0833, 2021). A site's number counts its element's sites in the structure's order. The gradients are calculated with harder PAW data than usual, which can change the gradients at elements other than Au by about a tenth.", "Spin–orbit coupling is left out, which can move the gradients at and beside Au. In our tests it moved some heavy elements' by next to nothing, and Bi's in Bi₂Se₃ by over half."], "caution": "Some of these results are doubtful; see the notes after them.", "values": {"sites": {"Ba1": {"Vzz_1e21_V_per_m2": 9.17, "asymmetry": 0.0, "isotope": "137Ba", "quadrupole_coupling_size_MHz": 52.3, "highest_NQR_line_MHz": 26.2}, "Ba2": {"Vzz_1e21_V_per_m2": -1.53, "asymmetry": 0.19, "isotope": "137Ba", "quadrupole_coupling_size_MHz": 8.76, "highest_NQR_line_MHz": 4.4}}}, "structure": {"cell": {"a": 9.721, "c": 7.484}, "sites": [["Ba", "4d", "1/3", "2/3", 0], ["Ba", "6g", 0.2653, 0, 0.25], ["Au", "6g", 0.6118, 0, 0.25]], "relaxed_in": "r²SCAN", "starting_structure": "a calculated one from the Alexandria database"}, "ground_state": {"method": "r²SCAN", "program": "dft", "energy_above_hull_meV_per_atom": 33, "magnetic_order": "none"}, "notes_on_the_results": {"notes": ["By Löwdin's projections, Au's d orbitals hold 9.70 electrons, and dxy + dx²−y² − (dxz + dyz)/2 − dz² is +0.01, with z along the axis of Vzz. These counts move charge from anions to cations, so they compare only between sites with like neighbours, and to about 0.03 electron. A positive imbalance makes Vzz more positive, but uneven p orbitals, which aren't counted, often outweigh it.", "At Ba1 and Ba2, a coarser mesh of k-points may change the gradient by up to a quarter, or by 0.04 × 10²¹ V/m² where it is small."]}, "run_times": {"this_property": ["r²SCAN single point with electric field gradients (16 atoms, 441 k-points, 800 eV cutoff): 67 s on 16 vCPUs (Intel Xeon).", "r²SCAN single point with electric field gradients (16 atoms, 175 k-points, 800 eV cutoff): 2.4 min on 4 vCPUs (Intel Xeon).", "r²SCAN single point (16 atoms, 175 k-points): 3.1 min on 4 vCPUs (Intel Xeon).", "Together these used 40 vCPU-minutes."]}}